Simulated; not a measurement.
{"formula": "In4GeS4", "space_group": "Pa-3", "property": "lattice thermal conductivity", "of": {"temperature_K": 600}, "method": {"name": "the phonons' Boltzmann equation with three-phonon, four-phonon and isotope scattering, and wave-like tunnelling between branches, on forces from r²SCAN", "program": "The DFT code, phono3py 4.13 and FourPhonon 1.3, with our own scripts for the force constants", "known_error": "In our test of r²SCAN near 300 K on 44 crystals that are bonded in three dimensions, it lay typically 13% above single crystals' measured values and 50% above polycrystals', and one in ten was off by a factor of 2."}, "notes": ["The conductivity is a mean over directions, for the perfect lattice as it is at 0 K, whether or not that survives to this temperature.", "The force constants were fitted to the forces in 20 randomly displaced supercells, with Born charges found by perturbation theory with r²SCAN.", "The strongest bonds set the cubic forces' share, which says little of a loosely held atom.", "The carriers' medians are weighted by the heat that each mode carries, and that of the free path needn't be the product of the other two. These medians follow whichever modes still carry the heat, so more scattering can raise them.", "Branches are counted from the lowest at each wavevector.", "The phonons' mesh has 125 wavevectors, and a listed mode's share of the heat is that of all its equivalent wavevectors together. The modes nearest Γ also stand for the longer waves that the mesh misses, so their shares, and those of the lowest frequencies, depend on the mesh.", "Tunnelling between branches is in the conductivity, and is left out of the shares of the heat and of the medians.", "An element's sites are numbered in the order in which the structure lists them.", "Wavevectors q are in the reciprocal axes of the conventional cell.", "The remaining notes are on the crystal's structure and ground state.", "The gap in r²SCAN is typically 20 to 30% too narrow, by our tests."], "structure": {"cell": {"a": 12.304}, "sites": [["In", "8c", 0.2237, 0.2237, 0.2237], ["In", "24d", 0.0355, 0.5603, 0.7256], ["Ge", "8c", 0.1009, 0.1009, 0.1009], ["S", "8c", 0.4234, 0.4234, 0.4234], ["S", "24d", 0.0771, 0.7464, 0.1691]], "relaxed_in": "r²SCAN", "starting_structure": "a measured one from the Crystallography Open Database"}, "values": {"conductivity_W_per_m_K": 2.0, "isotopically_pure_conductivity_W_per_m_K": 2.0, "conductivity_in_100_nm_grains_W_per_m_K": 1.0, "frequency_below_which_heat_is_carried_in_100_nm_grains_cm-1": {"50%": 27, "90%": 67}, "percent_of_heat_by_the_lowest_three_branches_in_100_nm_grains": 64, "lattice_thermal_diffusivity_mm2_per_s": 1.3, "isochoric_heat_capacity_MJ_per_m3_K": 1.57, "heat_carriers": {"median_free_path_nm": 120, "median_speed_km_per_s": 2.0, "median_lifetime_ps": 46, "percent_of_heat_capacity_that_carries_half_the_heat": 0.26}, "frequency_below_which_heat_is_carried_cm-1": {"50%": 22, "90%": 43}, "percent_of_heat_by_frequency_cm-1": {"0 to 20": 48, "20 to 30": 26, "30 to 40": 12, "40 to 50": 6, "50 to 60": 2, "60 to 70": 1, "over 70": 4}, "percent_of_heat_by_branch": {"1": 30, "2": 31, "3": 21, "4": 3, "5": 3, "6": 1, "7 to 216": 11}, "modes_that_carry_the_most_heat": [{"branch": 1, "at": "q = (1/5, 0, 0)", "equivalent_wavevectors": 6, "frequency_cm-1": 12, "speed_km_per_s": 2.2, "lifetime_ps": 190, "percent_of_heat": 10.5}, {"branch": 2, "at": "q = (1/5, 0, 0)", "equivalent_wavevectors": 6, "frequency_cm-1": 12, "speed_km_per_s": 2.2, "lifetime_ps": 190, "percent_of_heat": 10.5}, {"branch": 2, "at": "q = (1/5, 1/5, 0)", "equivalent_wavevectors": 12, "frequency_cm-1": 17, "speed_km_per_s": 2.1, "lifetime_ps": 100, "percent_of_heat": 9.0}, {"branch": 3, "at": "q = (1/5, 1/5, 0)", "equivalent_wavevectors": 12, "frequency_cm-1": 27, "speed_km_per_s": 3.3, "lifetime_ps": 40, "percent_of_heat": 7.8}, {"branch": 3, "at": "q = (1/5, 0, 0)", "equivalent_wavevectors": 6, "frequency_cm-1": 18, "speed_km_per_s": 3.2, "lifetime_ps": 67, "percent_of_heat": 7.5}, {"branch": 1, "at": "q = (1/5, 1/5, 0)", "equivalent_wavevectors": 12, "frequency_cm-1": 13, "speed_km_per_s": 1.7, "lifetime_ps": 99, "percent_of_heat": 5.5}, {"branch": 1, "at": "q = (2/5, 1/5, 1/5)", "equivalent_wavevectors": 24, "frequency_cm-1": 25, "speed_km_per_s": 1.7, "lifetime_ps": 33, "percent_of_heat": 2.8}, {"branch": 3, "at": "q = (1/5, 1/5, 1/5)", "equivalent_wavevectors": 8, "frequency_cm-1": 33, "speed_km_per_s": 3.0, "lifetime_ps": 26, "percent_of_heat": 2.7}], "heat_capacity_weighted_anharmonic_linewidth_percent_of_frequency": 2.5, "cubic_forces_at_classical_thermal_displacements_percent_of_harmonic": 27, "four_phonon_percent_of_heat_carrying_phonons_scattering": 11, "tunnelling_percent_of_conductivity": 11}, "ground_state": {"method": "r²SCAN", "program": "dft", "energy_above_hull_meV_per_atom": 0, "magnetic_order": "none"}, "notes_on_the_results": {"notes": ["The conductivity would be 12% higher without four-phonon scattering, and unchanged in the relaxation-time approximation.", "Our own correction for the longest sound waves, which phono3py's mesh samples poorly, gives 19% of the conductivity.", "The grains' walls are taken to scatter every phonon. The conductivity in grains includes 0.22 W/(m K) of tunnelling, which was calculated again with the walls' scattering added to the modes' widths.", "Tunnelling isn't calculated again for the mean values without four-phonon scattering and with one isotope of each element, but is held at 0.22 W/(m K).", "By the fitted force constants, the lowest optical mode at Γ is 45 cm⁻¹, with 72% of its kinetic energy on In (49% on In2 and 24% on In1), 14% on S (13% on S2) and 14% on Ge; and the lowest mode of the waves that double the cell, at X, is 29 cm⁻¹, moving the atoms mostly across the wavevector, with 71% of its kinetic energy on In (53% on In2 and 18% on In1), 18% on S (14% on S2) and 11% on Ge. Under 40 cm⁻¹ the fit can be off by tens of cm⁻¹, and can hide a weak instability. A mode can be low because its atoms are heavy, so these shares needn't show which atom is held most loosely.", "A separate calculation of its harmonic spectrum, by frozen waves, found no imaginary mode at its own wavevectors."]}, "run_times": {"this_property": ["Drawing of randomly displaced supercells: 4 s on 4 vCPUs (Intel Xeon).", "r²SCAN single point, 24 runs: from 28 s (216 atoms, 1 k-point) to 6.1 min (360 atoms, 4 k-points) on 16 vCPUs (AMD EPYC), summing to 48 min.", "r²SCAN DFPT permittivity and Born charges with their ground state (72 atoms, 3×3×3 k-mesh, further k-points of its own for the field's response): 3.1 min on 16 vCPUs (AMD EPYC).", "phono3py and FourPhonon, phonon Boltzmann transport with three-phonon scattering and randomly sampled four-phonon processes, after a fit of force constants to given forces (72 atoms, 125 three-phonon q-points): 8.2 min on 32 vCPUs (Intel Xeon).", "Together these used 18 vCPU-hours."]}}